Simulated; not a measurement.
{"series": "On oxides, a metal atom takes 3 hfac", "what_changes": "the surface", "about": "These values are gathered from the members' own records, and the series may have further members that aren't given here. A pair of members is compared in the methods that have both. The methods disagree on it if two put it in opposite orders, each by more than any stated margin, and it's otherwise too close to tell if one is within that margin. Signs are counted likewise. A percentage is null where the mean size is within the margin. Agreement between methods doesn't show that they're right.", "quantities": [{"quantity": "the energy to take up the last ligand from its acid, in eV", "methods_and_checks": ["A model of a step in thermal atomic layer etching. Materials and reagents are varied systematically, so this pair needn't be a known or workable etch. Each value is the energy of its equation's right side less the left, so a large positive one is a very unfavourable step. What isn't in square brackets is a gas. Each gas is the one written molecule, though some would condense or form dimers, as those of Al and Ga do strongly. Plane-wave PAW DFT, with no zero-point terms. Learned potentials proposed the structures, r²SCAN+rVV10 converged them, and any other method is a single point on those. RPBE has no dispersion term, so can put a state that dispersion binds, as it does a large adsorbed molecule, far too high. This sort missed our check against whether acetylacetone etches oxide powders continuously, a little or not at all, which tests only an order. Over 9 cases, the energy of an atom's whole removal from one flat face in r²SCAN+rVV10 put 7 of 20 like pairs (35%) in the measured order, where the mark was 75% and chance gives 50%. So these energies alone don't tell which oxides an acid etches. No other acid was tested. Split afterwards, 4 of 6 pairs of one valence were right, but only 3 of the other 14. The likely reason is that these energies lack the entropy of the gas that is used up, and so favour a metal that takes more ligands. With two or more ligands on the atom, one search alone can miss a far lower form. "], "members": [{"member": "amorphous SiO₂ with 1.4 free OH per nm²", "note": "[Si with 2 hfac, 2 H] + Hhfac → [Si with 3 hfac, 3 H]. With 2 hfac, 1 proton lies under the surface, and no way there was calculated. So that state's energy isn't that of binding on top. With 2 hfac, the Si atom has moved 2.5 Å from its site, and is already partly removed. On the surface SiC₁₅H₃O₇F₁₈ is held as an anion, with a Bader charge of -0.7. With 3 hfac, 1 proton lies under the surface, and no way there was calculated. So that state's energy isn't that of binding on top. With 3 hfac, the Si atom has moved 3.6 Å from its site, and is already partly removed. hfac is hexafluoroacetylacetonate. By a learned potential, the surface with 2 hfac on its Si atom and 2 H on its O atoms is metastable by about 1.0 eV. The reacting Si is in a strained three-membered ring, so it's probably more reactive than most of a silica surface. The whole face can rebuild to a lower form. Its own record lists a doubt.", "r²SCAN+rVV10": -0.81, "HSE06-D3(BJ)": -0.56, "rev-vdW-DF2": -0.57, "RPBE": 0.74, "ωB97M-V": -0.8}, {"member": "bare Cr₂O₃(01-12)", "note": "[Cr with 2 hfac, 2 H] + Hhfac → [Cr with 3 hfac, 3 H]. With 2 hfac, the Cr atom has moved 2.1 Å from its site, and is already partly removed. With 3 hfac, the Cr atom has moved 2.3 Å from its site, and is already partly removed. hfac is hexafluoroacetylacetonate. By a learned potential, the surface with 3 hfac on its Cr atom and 3 H on its O atoms is metastable by about 1.1 eV. Its own record lists a doubt.", "r²SCAN+rVV10": -2.19, "HSE06-D3(BJ)": -1.66, "rev-vdW-DF2": -1.39, "RPBE": 0.83}, {"member": "bare amorphous Al₂O₃", "note": "[Al with 2 hfac, 2 H] + Hhfac → [Al with 3 hfac, 3 H]. With 3 hfac, the Al atom has moved 3.5 Å from its site, and is already partly removed. hfac is hexafluoroacetylacetonate. By a learned potential, the surface with 3 hfac on its Al atom and 3 H on its O atoms is metastable by about 0.5 eV. Its own record lists a doubt.", "r²SCAN+rVV10": -1.08, "HSE06-D3(BJ)": -0.71, "rev-vdW-DF2": -0.89, "RPBE": 0.26, "ωB97M-V": -1.07}, {"member": "bare amorphous HfO₂", "note": "[Hf with 2 hfac, 2 H] + Hhfac → [Hf with 3 hfac, 3 H]. With 3 hfac, the Hf atom has moved 3.0 Å from its site, and is already partly removed. hfac is hexafluoroacetylacetonate. By a learned potential, the surface with 2 hfac on its Hf atom and 2 H on its O atoms is metastable by about 0.9 eV. Its own record lists a doubt.", "r²SCAN+rVV10": -1.16, "HSE06-D3(BJ)": -0.88, "rev-vdW-DF2": -1.02, "RPBE": -0.3, "ωB97M-V": -1.1}, {"member": "bare anatase TiO₂(101)", "note": "[Ti with 2 hfac, 2 H] + Hhfac → [Ti with 3 hfac, 3 H]. With 2 hfac, 1 of the surface's own O has changed site. That state's energy includes this, on which the methods can differ much. With 3 hfac, the Ti atom has moved 3.0 Å from its site, and is already partly removed. hfac is hexafluoroacetylacetonate. By a learned potential, the surface with 3 hfac on its Ti atom and 3 H on its O atoms is metastable by about 1.5 eV. Its own record lists a doubt.", "r²SCAN+rVV10": -0.5, "HSE06-D3(BJ)": -0.17, "rev-vdW-DF2": -0.44, "RPBE": 0.07, "ωB97M-V": -0.45}, {"member": "bare bixbyite In₂O₃(111)", "note": "[In with 2 hfac, 2 H] + Hhfac → [In with 3 hfac, 3 H]. With 2 hfac, a ligand is mainly bonded to a neighbouring In atom. With 3 hfac, the In atom has moved 2.2 Å from its site, and is already partly removed. hfac is hexafluoroacetylacetonate. By a learned potential, the surface with 3 hfac on its In atom and 3 H on its O atoms is metastable by about 1.6 eV. Its own record lists a doubt.", "r²SCAN+rVV10": -1.51, "HSE06-D3(BJ)": -1.24, "ωB97M-V": -1.54}, {"member": "bare bixbyite Sc₂O₃(111)", "note": "[Sc with 2 hfac, 2 H] + Hhfac → [Sc with 3 hfac, 3 H]. With 2 hfac, 1 of the surface's own O has changed site. That state's energy includes this, on which the methods can differ much. With 2 hfac, a ligand is mainly bonded to a neighbouring Sc atom. With 3 hfac, the Sc atom has moved 2.3 Å from its site, and is already partly removed. hfac is hexafluoroacetylacetonate. By a learned potential, the surface with 3 hfac on its Sc atom and 3 H on its O atoms is metastable by about 1.2 eV. Its own record lists a doubt.", "r²SCAN+rVV10": -2.06, "HSE06-D3(BJ)": -1.89, "rev-vdW-DF2": -1.58, "RPBE": -0.16, "ωB97M-V": -2.04}, {"member": "bare bixbyite Y₂O₃(111)", "note": "[Y with 2 hfac, 2 H] + Hhfac → [Y with 3 hfac, 3 H]. With 3 hfac, 1 of the surface's own O has changed site. That state's energy includes this, on which the methods can differ much. With 3 hfac, a ligand is mainly bonded to a neighbouring Y atom. hfac is hexafluoroacetylacetonate. By a learned potential, the surface with 3 hfac on its Y atom and 3 H on its O atoms is metastable by about 1.6 eV.", "r²SCAN+rVV10": -2.69, "HSE06-D3(BJ)": -2.29, "rev-vdW-DF2": -2.21, "ωB97M-V": -2.74}, {"member": "bare hexagonal La₂O₃(0001)", "note": "[La with 2 hfac, 2 H] + Hhfac → [La with 3 hfac, 3 H]. hfac is hexafluoroacetylacetonate. By a learned potential, the surface with 3 hfac on its La atom and 3 H on its O atoms is metastable by about 0.3 eV. Its own record lists a doubt.", "r²SCAN+rVV10": -2.4, "HSE06-D3(BJ)": -2.11, "rev-vdW-DF2": -1.87, "RPBE": 0.13, "ωB97M-V": -2.38}, {"member": "bare monoclinic HfO₂(-111)", "note": "[Hf with 2 hfac, 2 H] + Hhfac → [Hf with 3 hfac, 3 H]. With 2 hfac, 1 of the surface's own O has changed site. That state's energy includes this, on which the methods can differ much. With 3 hfac, 1 proton lies under the surface, and no way there was calculated. So that state's energy isn't that of binding on top. With 3 hfac, a ligand is mainly bonded to a neighbouring Hf atom. hfac is hexafluoroacetylacetonate. By a learned potential, the surface with 3 hfac on its Hf atom and 3 H on its O atoms is metastable by about 1.7 eV. Its own record lists a doubt.", "r²SCAN+rVV10": -0.34, "HSE06-D3(BJ)": -0.02, "rev-vdW-DF2": -0.05, "RPBE": 1.06, "ωB97M-V": -0.28}, {"member": "bare rutile GeO₂(110)", "note": "[Ge with 2 hfac, 2 H] + Hhfac → [Ge with 3 hfac, 3 H]. With 2 hfac, the Ge atom has moved 2.2 Å from its site, and is already partly removed. With 3 hfac, the Ge atom has moved 6.0 Å from its site, and is already partly removed. hfac is hexafluoroacetylacetonate. By a learned potential, the surface with 2 hfac on its Ge atom and 2 H on its O atoms is metastable by about 2.3 eV. Its own record lists a doubt.", "r²SCAN+rVV10": -1.14, "HSE06-D3(BJ)": -0.88, "rev-vdW-DF2": -0.8, "RPBE": 0.33, "ωB97M-V": -1.21}, {"member": "bare rutile TiO₂(110)", "note": "[Ti with 2 hfac, 2 H] + Hhfac → [Ti with 3 hfac, 3 H]. With 3 hfac, the Ti atom has moved 2.3 Å from its site, and is already partly removed. hfac is hexafluoroacetylacetonate. By a learned potential, the surface with 3 hfac on its Ti atom and 3 H on its O atoms is metastable by about 1.4 eV. Its own record lists a doubt.", "r²SCAN+rVV10": -0.87, "HSE06-D3(BJ)": -0.34, "rev-vdW-DF2": -0.44, "RPBE": 1.5, "ωB97M-V": -0.73}, {"member": "bare α-Al₂O₃(0001)", "note": "[Al with 2 hfac, 2 H] + Hhfac → [Al with 3 hfac, 3 H]. With 3 hfac, the Al atom has moved 3.0 Å from its site. hfac is hexafluoroacetylacetonate. Its own record lists a doubt.", "r²SCAN+rVV10": -2.53, "HSE06-D3(BJ)": -2.26, "rev-vdW-DF2": -2.22, "RPBE": -0.47, "ωB97M-V": -2.61}, {"member": "bare α-Fe₂O₃(01-12)", "note": "[Fe with 2 hfac, 2 H] + Hhfac → [Fe with 3 hfac, 3 H]. With 2 hfac, the Fe atom has moved 2.1 Å from its site, and is already partly removed. With 3 hfac, the Fe atom has moved 2.2 Å from its site, and is already partly removed. hfac is hexafluoroacetylacetonate. By a learned potential, the surface with 2 hfac on its Fe atom and 2 H on its O atoms is metastable by about 0.8 eV. HSE06-D3(BJ) is less sure here. Its own record lists a doubt.", "r²SCAN+rVV10": -1.72, "HSE06-D3(BJ)": -1.34, "rev-vdW-DF2": -1.07, "RPBE": 0.65}, {"member": "bare β-Ga₂O₃(010)", "note": "[Ga with 2 hfac, 2 H] + Hhfac → [Ga with 3 hfac, 3 H]. With 2 hfac, 1 of the surface's own O has changed site. That state's energy includes this, on which the methods can differ much. With 2 hfac, the Ga atom has moved 3.7 Å from its site, and is already partly removed. With 3 hfac, 1 of the surface's own O has changed site. That state's energy includes this, on which the methods can differ much. With 3 hfac, the Ga atom has moved 3.5 Å from its site, and is already partly removed. hfac is hexafluoroacetylacetonate. By a learned potential, the surface with 2 hfac on its Ga atom and 2 H on its O atoms is metastable by about 0.3 eV. The whole face can rebuild to a lower form. Its own record lists a doubt.", "r²SCAN+rVV10": -2.69, "HSE06-D3(BJ)": -2.41, "rev-vdW-DF2": -2.14, "RPBE": -0.17, "ωB97M-V": -2.9}]}, {"quantity": "the energy for the atom to leave with its ligands, in eV", "methods_and_checks": ["A model of a step in thermal atomic layer etching. Materials and reagents are varied systematically, so this pair needn't be a known or workable etch. Each value is the energy of its equation's right side less the left, so a large positive one is a very unfavourable step. What isn't in square brackets is a gas. Each gas is the one written molecule, though some would condense or form dimers, as those of Al and Ga do strongly. Plane-wave PAW DFT, with no zero-point terms. Learned potentials proposed the structures, r²SCAN+rVV10 converged them, and any other method is a single point on those. RPBE has no dispersion term, so can put a state that dispersion binds, as it does a large adsorbed molecule, far too high. This sort missed our check against whether acetylacetone etches oxide powders continuously, a little or not at all, which tests only an order. Over 9 cases, the energy of an atom's whole removal from one flat face in r²SCAN+rVV10 put 7 of 20 like pairs (35%) in the measured order, where the mark was 75% and chance gives 50%. So these energies alone don't tell which oxides an acid etches. No other acid was tested. Split afterwards, 4 of 6 pairs of one valence were right, but only 3 of the other 14. The likely reason is that these energies lack the entropy of the gas that is used up, and so favour a metal that takes more ligands. With two or more ligands on the atom, one search alone can miss a far lower form. "], "members": [{"member": "bare Cr₂O₃(01-12)", "note": "[Cr with 3 hfac, 3 H] → [vacancy, 3 H] + Cr(hfac)₃. With 3 hfac, the Cr atom has moved 2.3 Å from its site, and is already partly removed. By a learned potential, the surface with 3 hfac on its Cr atom and 3 H on its O atoms is metastable by about 1.1 eV. HSE06-D3(BJ) is less sure here. Its own record lists a doubt.", "r²SCAN+rVV10": 4.97, "HSE06-D3(BJ)": 4.17, "rev-vdW-DF2": 3.38}, {"member": "bare amorphous Al₂O₃", "note": "[Al with 3 hfac, 3 H] → [vacancy, 3 H] + Al(hfac)₃. With 3 hfac, the Al atom has moved 3.5 Å from its site, and is already partly removed. Around the vacancy, 1 of the surface's own O has changed site. That state's energy includes this, on which the methods can differ much. By a learned potential, the surface with 3 hfac on its Al atom and 3 H on its O atoms is metastable by about 0.5 eV. Its own record lists a doubt.", "r²SCAN+rVV10": 2.28, "HSE06-D3(BJ)": 1.94, "rev-vdW-DF2": 1.8, "RPBE": -0.78, "ωB97M-V": 2.35}, {"member": "bare bixbyite In₂O₃(111)", "note": "[In with 3 hfac, 3 H] → [vacancy, 3 H] + In(hfac)₃. With 3 hfac, the In atom has moved 2.2 Å from its site, and is already partly removed. By a learned potential, the surface with 3 hfac on its In atom and 3 H on its O atoms is metastable by about 1.6 eV. Its own record lists a doubt.", "r²SCAN+rVV10": 4.12, "HSE06-D3(BJ)": 3.64, "rev-vdW-DF2": 2.71, "ωB97M-V": 4.29}, {"member": "bare bixbyite Sc₂O₃(111)", "note": "[Sc with 3 hfac, 3 H] → [vacancy, 3 H] + Sc(hfac)₃. With 3 hfac, the Sc atom has moved 2.3 Å from its site, and is already partly removed. By a learned potential, the surface with 3 hfac on its Sc atom and 3 H on its O atoms is metastable by about 1.2 eV. Its own record lists a doubt.", "r²SCAN+rVV10": 5.04, "HSE06-D3(BJ)": 5.0, "rev-vdW-DF2": 4.02, "RPBE": 0.22, "ωB97M-V": 5.25}, {"member": "bare bixbyite Y₂O₃(111)", "note": "[Y with 3 hfac, 3 H] → [vacancy, 3 H] + Y(hfac)₃. With 3 hfac, 1 of the surface's own O has changed site. That state's energy includes this, on which the methods can differ much. With 3 hfac, a ligand is mainly bonded to a neighbouring Y atom. By a learned potential, the surface with 3 hfac on its Y atom and 3 H on its O atoms is metastable by about 1.6 eV.", "r²SCAN+rVV10": 6.6, "HSE06-D3(BJ)": 6.14, "rev-vdW-DF2": 5.44, "RPBE": 1.14, "ωB97M-V": 6.8}, {"member": "bare hexagonal La₂O₃(0001)", "note": "[La with 3 hfac, 3 H] → [vacancy, 3 H] + La(hfac)₃. By a learned potential, the surface with 3 hfac on its La atom and 3 H on its O atoms is metastable by about 0.3 eV. Its own record lists a doubt.", "r²SCAN+rVV10": 5.38, "HSE06-D3(BJ)": 5.09, "rev-vdW-DF2": 4.1, "RPBE": -1.2, "ωB97M-V": 5.38}, {"member": "bare α-Al₂O₃(0001)", "note": "[Al with 3 hfac, 3 H] → [vacancy, 3 H] + Al(hfac)₃. With 3 hfac, the Al atom has moved 3.0 Å from its site. Its own record lists a doubt.", "r²SCAN+rVV10": 4.84, "HSE06-D3(BJ)": 4.5, "rev-vdW-DF2": 4.15, "RPBE": 0.66, "ωB97M-V": 4.83}, {"member": "bare α-Fe₂O₃(01-12)", "note": "[Fe with 3 hfac, 3 H] → [vacancy, 3 H] + Fe(hfac)₃. With 3 hfac, the Fe atom has moved 2.2 Å from its site, and is already partly removed. In r²SCAN+rVV10 another spin of Fe(hfac)₃ lies within 0.3 eV, which the other methods didn't calculate and may prefer. By a learned potential, the surface with 3 hfac on its Fe atom and 3 H on its O atoms is metastable by about 0.6 eV. HSE06-D3(BJ) is less sure here. Its own record lists a doubt.", "r²SCAN+rVV10": 3.73, "HSE06-D3(BJ)": 3.04, "rev-vdW-DF2": 2.42, "RPBE": -1.36}, {"member": "bare β-Ga₂O₃(010)", "note": "[Ga with 3 hfac, 3 H] → [vacancy, 3 H] + Ga(hfac)₃. With 3 hfac, 1 of the surface's own O has changed site. That state's energy includes this, on which the methods can differ much. With 3 hfac, the Ga atom has moved 3.5 Å from its site, and is already partly removed. Around the vacancy, 1 of the surface's own O has changed site. That state's energy includes this, on which the methods can differ much. The whole face can rebuild to a lower form. Its own record lists a doubt.", "r²SCAN+rVV10": 4.24, "HSE06-D3(BJ)": 3.89, "rev-vdW-DF2": 3.28, "RPBE": -0.07, "ωB97M-V": 4.49}]}, {"quantity": "the energy of the whole removal from this site, in eV", "methods_and_checks": ["A model of a step in thermal atomic layer etching. Materials and reagents are varied systematically, so this pair needn't be a known or workable etch. Each value is the energy of its equation's right side less the left, so a large positive one is a very unfavourable step. What isn't in square brackets is a gas. Each gas is the one written molecule, though some would condense or form dimers, as those of Al and Ga do strongly. Plane-wave PAW DFT, with no zero-point terms. Learned potentials proposed the structures, r²SCAN+rVV10 converged them, and any other method is a single point on those. RPBE has no dispersion term, so can put a state that dispersion binds, as it does a large adsorbed molecule, far too high. This sort missed our check against whether acetylacetone etches oxide powders continuously, a little or not at all, which tests only an order. Over 9 cases, the energy of an atom's whole removal from one flat face in r²SCAN+rVV10 put 7 of 20 like pairs (35%) in the measured order, where the mark was 75% and chance gives 50%. So these energies alone don't tell which oxides an acid etches. No other acid was tested. Split afterwards, 4 of 6 pairs of one valence were right, but only 3 of the other 14. The likely reason is that these energies lack the entropy of the gas that is used up, and so favour a metal that takes more ligands. With two or more ligands on the atom, one search alone can miss a far lower form. "], "members": [{"member": "bare Cr₂O₃(01-12)", "note": "[surface] + 3 Hhfac → [vacancy, 3 H] + Cr(hfac)₃. HSE06-D3(BJ) is less sure here. Its own record lists a doubt.", "r²SCAN+rVV10": -2.64, "HSE06-D3(BJ)": -2.3, "rev-vdW-DF2": -2.21, "RPBE": -1.55, "ωB97M-V": -2.6}, {"member": "bare amorphous Al₂O₃", "note": "[surface] + 3 Hhfac → [vacancy, 3 H] + Al(hfac)₃. Around the vacancy, 1 of the surface's own O has changed site. That state's energy includes this, on which the methods can differ much. Its own record lists a doubt.", "r²SCAN+rVV10": -4.29, "HSE06-D3(BJ)": -3.92, "rev-vdW-DF2": -3.82, "RPBE": -2.87, "ωB97M-V": -4.17}, {"member": "bare bixbyite In₂O₃(111)", "note": "[surface] + 3 Hhfac → [vacancy, 3 H] + In(hfac)₃. Its own record lists a doubt.", "r²SCAN+rVV10": -1.48, "HSE06-D3(BJ)": -1.24, "rev-vdW-DF2": -1.09, "RPBE": -0.73, "ωB97M-V": -1.45}, {"member": "bare bixbyite Sc₂O₃(111)", "note": "[surface] + 3 Hhfac → [vacancy, 3 H] + Sc(hfac)₃. Its own record lists a doubt.", "r²SCAN+rVV10": -1.89, "HSE06-D3(BJ)": -1.62, "rev-vdW-DF2": -1.64, "RPBE": -1.45, "ωB97M-V": -1.9}, {"member": "bare bixbyite Y₂O₃(111)", "note": "[surface] + 3 Hhfac → [vacancy, 3 H] + Y(hfac)₃.", "r²SCAN+rVV10": -2.11, "HSE06-D3(BJ)": -1.96, "rev-vdW-DF2": -1.9, "RPBE": -1.95, "ωB97M-V": -2.15}, {"member": "bare hexagonal La₂O₃(0001)", "note": "[surface] + 3 Hhfac → [vacancy, 3 H] + La(hfac)₃. Its own record lists a doubt.", "r²SCAN+rVV10": -2.34, "HSE06-D3(BJ)": -2.24, "rev-vdW-DF2": -2.16, "RPBE": -2.53, "ωB97M-V": -2.49}, {"member": "bare α-Al₂O₃(0001)", "note": "[surface] + 3 Hhfac → [vacancy, 3 H] + Al(hfac)₃. Its own record lists a doubt.", "r²SCAN+rVV10": -3.57, "HSE06-D3(BJ)": -3.11, "rev-vdW-DF2": -3.13, "RPBE": -2.31, "ωB97M-V": -3.45}, {"member": "bare α-Fe₂O₃(01-12)", "note": "[surface] + 3 Hhfac → [vacancy, 3 H] + Fe(hfac)₃. In r²SCAN+rVV10 another spin of Fe(hfac)₃ lies within 0.3 eV, which the other methods didn't calculate and may prefer. HSE06-D3(BJ) is less sure here. Its own record lists a doubt.", "r²SCAN+rVV10": -1.91, "HSE06-D3(BJ)": -1.92, "rev-vdW-DF2": -1.14, "RPBE": -0.67, "ωB97M-V": -2.17}, {"member": "bare β-Ga₂O₃(010)", "note": "[surface] + 3 Hhfac → [vacancy, 3 H] + Ga(hfac)₃. Around the vacancy, 1 of the surface's own O has changed site. That state's energy includes this, on which the methods can differ much. The whole face can rebuild to a lower form. Its own record lists a doubt.", "r²SCAN+rVV10": -4.37, "HSE06-D3(BJ)": -4.06, "rev-vdW-DF2": -3.8, "RPBE": -3.24, "ωB97M-V": -4.29}], "agreement": {"margin": 0.03, "all methods but RPBE": {"on_each_member's_sign": {"agree": 9, "disagree": 0}, "on_each_pair's_order": {"agree": 33, "disagree": 1, "too_close_to_tell": 2}}, "all methods": {"on_each_member's_sign": {"agree": 9, "disagree": 0}, "on_each_pair's_order": {"agree": 29, "disagree": 5, "too_close_to_tell": 2}}, "HSE06-D3(BJ) against r²SCAN+rVV10": {"on_each_member's_sign": {"agree": 9, "disagree": 0}, "on_each_pair's_order": {"agree": 35, "disagree": 0, "too_close_to_tell": 1}, "mean_difference": 0.248, "mean_absolute_difference_as_percent_of_the_mean_size": 9.1, "mean_absolute_difference_in_changes_between_members_as_percent_of_their_mean_size": 13.9}, "rev-vdW-DF2 against r²SCAN+rVV10": {"on_each_member's_sign": {"agree": 9, "disagree": 0}, "on_each_pair's_order": {"agree": 34, "disagree": 0, "too_close_to_tell": 2}, "mean_difference": 0.412, "mean_absolute_difference_as_percent_of_the_mean_size": 15.1, "mean_absolute_difference_in_changes_between_members_as_percent_of_their_mean_size": 17.4}, "ωB97M-V against r²SCAN+rVV10": {"on_each_member's_sign": {"agree": 9, "disagree": 0}, "on_each_pair's_order": {"agree": 34, "disagree": 0, "too_close_to_tell": 2}, "mean_difference": -0.00778, "mean_absolute_difference_as_percent_of_the_mean_size": 3.5, "mean_absolute_difference_in_changes_between_members_as_percent_of_their_mean_size": 11.6}, "RPBE against r²SCAN+rVV10": {"on_each_member's_sign": {"agree": 9, "disagree": 0}, "on_each_pair's_order": {"agree": 31, "disagree": 4, "too_close_to_tell": 1}, "mean_difference": 0.811, "mean_absolute_difference_as_percent_of_the_mean_size": 31.2, "mean_absolute_difference_in_changes_between_members_as_percent_of_their_mean_size": 51.8}}}, {"quantity": "the energy of the whole removal from the bulk crystal, in eV", "methods_and_checks": ["A model of a step in thermal atomic layer etching. Materials and reagents are varied systematically, so this pair needn't be a known or workable etch. Each value is the energy of its equation's right side less the left, so a large positive one is a very unfavourable step. What isn't in square brackets is a gas. Each gas is the one written molecule, though some would condense or form dimers, as those of Al and Ga do strongly. Plane-wave PAW DFT, with no zero-point terms. Learned potentials proposed the structures, r²SCAN+rVV10 converged them, and any other method is a single point on those. RPBE has no dispersion term, so can put a state that dispersion binds, as it does a large adsorbed molecule, far too high. This sort missed our check against whether acetylacetone etches oxide powders continuously, a little or not at all, which tests only an order. Over 9 cases, the energy of an atom's whole removal from one flat face in r²SCAN+rVV10 put 7 of 20 like pairs (35%) in the measured order, where the mark was 75% and chance gives 50%. So these energies alone don't tell which oxides an acid etches. No other acid was tested. Split afterwards, 4 of 6 pairs of one valence were right, but only 3 of the other 14. The likely reason is that these energies lack the entropy of the gas that is used up, and so favour a metal that takes more ligands. With two or more ligands on the atom, one search alone can miss a far lower form. "], "members": [{"member": "bare Cr₂O₃(01-12)", "note": "[Cr's share of the crystal] + 3 Hhfac → Cr(hfac)₃ + 1.5 H₂O. It doesn't depend on the face. HSE06-D3(BJ) is less sure here. Its own record lists a doubt.", "r²SCAN+rVV10": -0.72, "HSE06-D3(BJ)": -0.55, "rev-vdW-DF2": -0.66, "RPBE": -0.8, "ωB97M-V": -0.65}, {"member": "bare bixbyite In₂O₃(111)", "note": "[In's share of the crystal] + 3 Hhfac → In(hfac)₃ + 1.5 H₂O. It doesn't depend on the face. Its own record lists a doubt.", "r²SCAN+rVV10": -0.24, "HSE06-D3(BJ)": -0.1, "rev-vdW-DF2": -0.16, "RPBE": -0.42, "ωB97M-V": -0.27}, {"member": "bare bixbyite Sc₂O₃(111)", "note": "[Sc's share of the crystal] + 3 Hhfac → Sc(hfac)₃ + 1.5 H₂O. It doesn't depend on the face. Its own record lists a doubt.", "r²SCAN+rVV10": -0.52, "HSE06-D3(BJ)": -0.29, "rev-vdW-DF2": -0.47, "RPBE": -0.78, "ωB97M-V": -0.57}, {"member": "bare bixbyite Y₂O₃(111)", "note": "[Y's share of the crystal] + 3 Hhfac → Y(hfac)₃ + 1.5 H₂O. It doesn't depend on the face.", "r²SCAN+rVV10": -0.7, "HSE06-D3(BJ)": -0.56, "rev-vdW-DF2": -0.65, "RPBE": -1.07, "ωB97M-V": -0.77}, {"member": "bare hexagonal La₂O₃(0001)", "note": "[La's share of the crystal] + 3 Hhfac → La(hfac)₃ + 1.5 H₂O. It doesn't depend on the face. Its own record lists a doubt.", "r²SCAN+rVV10": -0.81, "HSE06-D3(BJ)": -0.67, "rev-vdW-DF2": -0.78, "RPBE": -1.42, "ωB97M-V": -0.93}, {"member": "bare α-Al₂O₃(0001)", "note": "[Al's share of the crystal] + 3 Hhfac → Al(hfac)₃ + 1.5 H₂O. It doesn't depend on the face. Its own record lists a doubt.", "r²SCAN+rVV10": -0.64, "HSE06-D3(BJ)": -0.35, "rev-vdW-DF2": -0.56, "RPBE": -0.61, "ωB97M-V": -0.62}, {"member": "bare α-Fe₂O₃(01-12)", "note": "[Fe's share of the crystal] + 3 Hhfac → Fe(hfac)₃ + 1.5 H₂O. In r²SCAN+rVV10 another spin of Fe(hfac)₃ lies within 0.3 eV, which the other methods didn't calculate and may prefer. It doesn't depend on the face. HSE06-D3(BJ) is less sure here. Its own record lists a doubt.", "r²SCAN+rVV10": -0.22, "HSE06-D3(BJ)": -0.26, "rev-vdW-DF2": 0.04, "RPBE": -0.17, "ωB97M-V": -0.3}, {"member": "bare β-Ga₂O₃(010)", "note": "[Ga's share of the crystal] + 3 Hhfac → Ga(hfac)₃ + 1.5 H₂O. It doesn't depend on the face. Its own record lists a doubt.", "r²SCAN+rVV10": -0.39, "HSE06-D3(BJ)": -0.19, "rev-vdW-DF2": -0.28, "RPBE": -0.32, "ωB97M-V": -0.36}], "agreement": {"margin": 0.03, "all methods but RPBE": {"on_each_member's_sign": {"agree": 7, "disagree": 1}, "on_each_pair's_order": {"agree": 23, "disagree": 2, "too_close_to_tell": 3}}, "all methods": {"on_each_member's_sign": {"agree": 7, "disagree": 1}, "on_each_pair's_order": {"agree": 20, "disagree": 4, "too_close_to_tell": 4}}, "HSE06-D3(BJ) against r²SCAN+rVV10": {"on_each_member's_sign": {"agree": 8, "disagree": 0}, "on_each_pair's_order": {"agree": 24, "disagree": 1, "too_close_to_tell": 3}, "mean_difference": 0.159, "mean_absolute_difference_as_percent_of_the_mean_size": 31.8, "mean_absolute_difference_in_changes_between_members_as_percent_of_their_mean_size": 39.2}, "rev-vdW-DF2 against r²SCAN+rVV10": {"on_each_member's_sign": {"agree": 7, "disagree": 1}, "on_each_pair's_order": {"agree": 26, "disagree": 0, "too_close_to_tell": 2}, "mean_difference": 0.09, "mean_absolute_difference_as_percent_of_the_mean_size": 17.0, "mean_absolute_difference_in_changes_between_members_as_percent_of_their_mean_size": 26.6}, "ωB97M-V against r²SCAN+rVV10": {"on_each_member's_sign": {"agree": 8, "disagree": 0}, "on_each_pair's_order": {"agree": 25, "disagree": 0, "too_close_to_tell": 3}, "mean_difference": -0.0288, "mean_absolute_difference_as_percent_of_the_mean_size": 11.1, "mean_absolute_difference_in_changes_between_members_as_percent_of_their_mean_size": 28.6}, "RPBE against r²SCAN+rVV10": {"on_each_member's_sign": {"agree": 8, "disagree": 0}, "on_each_pair's_order": {"agree": 23, "disagree": 2, "too_close_to_tell": 3}, "mean_difference": -0.169, "mean_absolute_difference_as_percent_of_the_mean_size": 38.9, "mean_absolute_difference_in_changes_between_members_as_percent_of_their_mean_size": 103.3}}}]}